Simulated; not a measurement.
{"formula": "CsMnF3", "space_group": "Pm-3m", "property": "electronic permittivity and Born charges", "method": {"name": "HSE06 perturbation theory, with the ions held, on the structure from r²SCAN+U (U = 1.7 eV on Mn), in its magnetic order", "program": "dft", "known_error": "In our tests of HSE06 on 15 magnetic insulators, beside four in which it gave no value or didn't finish, the electronic permittivity was typically 6% from the measured one, and no crystal's mean error was much over 10%, except in two compounds of Eu, whose values were 20 and 51% too high."}, "notes": ["The indices and the reflectance, at normal incidence, hold well below the gap and above the vibrations, and the polarisability is by Clausius and Mossotti's relation.", "Tensors have x along a and y in the plane of a and b, and a Born tensor is that of the atom at its site's listed position, with a row for each direction of the field.", "The structure's stability wasn't tested in HSE06.", "The remaining notes are on the crystal's structure and ground state.", "In our tests on five chlorides and bromides, the gap in r²SCAN with a U was up to 1.5 eV too narrow. We have tested no fluoride, whose gap may be several eV too narrow.", "r²SCAN+U can choose the wrong magnetic order, or give one to a crystal that really has none."], "values": {"electronic_permittivity": 2.47, "refractive_index": 1.57, "principal_refractive_indices": [1.571, 1.571, 1.571], "birefringence": 0.0, "reflectance_below_the_gap": 0.049, "electronic_polarisability_Å3_per_formula_unit": 6.38, "electronic_permittivity_tensor": [[2.47, 0, 0], [0, 2.47, 0], [0, 0, 2.47]], "born_charges_e": [{"site": "Cs", "mean": 1.38}, {"site": "Mn", "mean": 2.46}, {"site": "F", "mean": -1.28, "tensor": [[-1.69, 0, 0], [0, -1.07, 0], [0, 0, -1.07]]}]}, "measured": ["Measured on CsMnF3 (phase not stated): refractive index 1.527 (298 K, mean index)."], "structure": {"cell": {"a": 4.333}, "sites": [["Cs", "1a", 0, 0, 0], ["Mn", "1b", 0.5, 0.5, 0.5], ["F", "3c", 0, 0.5, 0.5]], "relaxed_in": "r²SCAN+U (U = 1.7 eV on Mn)", "starting_structure": "a calculated one from the Materials Cloud three-dimensional crystals database, as copied in the data set Massive Atomic Diversity"}, "ground_state": {"method": "r²SCAN+U", "program": "dft", "energy_above_hull_meV_per_atom": 0, "magnetic_order": "antiferromagnetic"}, "run_times": {"this_property": ["HSE06 single point (10 atoms, 16 k-points, spin-polarised): 9 s on 16 vCPUs (AMD EPYC).", "HSE06 DFPT permittivity and Born charges with their ground state (10 atoms, 16 k-points, further k-points of its own for the field's response, spin-polarised): 56 s on 16 vCPUs (AMD EPYC).", "Together these used 17 vCPU-minutes."]}}